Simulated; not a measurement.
{"title": "Selective deposition: Ru(dmbd)(CO)₃ [tricarbonyl(2,3-dimethylbutadiene)ruthenium] on a layer of the inhibitor hexyne [3-hexyne] on bare Cu(111)", "layer": {"each_molecule_binds_by": "hexyne → C₆H₉* + ½ H₂", "molecules_in_the_full_cell": 4, "molecules_per_nm2": 2.7, "note": "The layer is taken as given here, whether or not it would form and last at a process's temperature."}, "notation": "A star marks what is bound to the surface, and an inhibitor's group is written as its formula in square brackets.", "series": [{"series": "Selective deposition: Ru(dmbd)(CO)₃ [tricarbonyl(2,3-dimethylbutadiene)ruthenium] on a layer of hexyne [3-hexyne] on each surface", "what_changes": "the surface"}, {"series": "Selective deposition: each precursor on a layer of hexyne [3-hexyne] on bare Cu(111)", "what_changes": "the precursor"}, {"series": "Selective deposition: Ru(dmbd)(CO)₃ [tricarbonyl(2,3-dimethylbutadiene)ruthenium] on a layer of each inhibitor on bare Cu(111)", "what_changes": "the inhibitor"}], "method": {"slab": "The slab was cut from the bulk crystal, with 4 atomic layers. The lowest 2 are held at the bulk's places. Its pattern was then repeated in a wider cell. Learned potentials proposed the layer's packing. For this record DFT relaxed all but the 54 held atoms of the slab's 168 (Cu₁₀₈C₂₄H₃₆), in a periodic cell of 13.08 by 13.08 Å at 120° (1.48 nm²) that is 27.5 Å high. Those atoms and that height are the full layer's.", "dft": "Plane-wave PAW DFT, with a cutoff of 540 eV (around which the plane waves fade out), a 2×2 mesh of k-points shifted from Γ by 0.5 and 0.5 of a step, Gaussian smearing of 0.2 eV and a dipole correction. Each gas is one molecule in a box, at the same cutoff. Structures were converged on r²SCAN+rVV10's own forces, to 0.05 eV/Å, or at worst 0.1, unless a doubt says otherwise, by our optimiser, in which a learned potential only chooses the next point. Each energy is then a single point with a search for lower electronic states, magnetic ones included. The values in optB88-vdW and rev-vdW-DF2 are such single points on r²SCAN+rVV10's structures, and not those methods' own minima or saddles.", "search": "The structures were proposed by the potential PET-MAD (PET-MAD-S 1.6, learned from r²SCAN without spin), with D3(BJ) added. For binding, the whole precursor was dropped on the layer from up to 30 starts, and the lowest were briefly annealed with the layer. A reaction's own start counts as bound too, unless the potential's way in to it has a hump that would hinder it. A lower start behind such a hump is noted, or listed as a reaction if it binds by over 1.8 eV. Each search's energies count from the lowest, in DFT, of a few forms of the layer alone, among them any lower one that it had itself made. These reactions were searched, unless a note says otherwise: up to three sorts with the face itself, at the roomiest places that the layer leaves, and the likeliest of a few sorts of attack on the inhibitor. For each, the precursor was lowered into the layer from up to 30 starts, held with its bonds half made, and annealed. The lowest structures were climbed to saddles, or scanned along those bonds. Where the top was low, the precursor was also drawn back out by stages, to look for a higher point on its way in. DFT then converged the best path's top and its products, but didn't follow the path between them. A saddle has a negative curvature in DFT along the reacting bonds, and may have soft unstable motions besides. Where none was reached, the top is a structure that springs held, without the springs' energy, which can lie above or below the true saddle. Where the way in has a top too, the values are for the one whose free energy at 500 K is estimated to be higher, and each rate takes whichever is higher by its own method and temperature. A second learned potential also annealed some of the best structures, and its structure is used where DFT found that clearly lower. A lower pose or path, or another reaction altogether, may exist.", "states": "All of these are r²SCAN+rVV10's, unless a key names another method. An atom's number is its place in the cell, and a bonded neighbour is any atom within about 1.3 times the sum of the covalent radii, which at a saddle can be a mere contact. Energies count from the surface before the step, with any arriving gas far away. The dipole is the whole cell's, and is positive where its positive end is on top. The room above a site is the mean distance to the inhibitors' nearest heavy atom from points 1.5, 3 and 4.5 Å above it, each counted up to 6 Å. Positions are those of the precursor and the atoms that hold it, with the vacuum along +z.", "rates": "Rates are by transition-state theory, from each named method's energies on r²SCAN+rVV10's structures, with a value for each temperature. The spread is the range of the methods' logarithms. rev-vdW-DF2 and optB88-vdW are close kin, so their agreement shows little. Gases are ideal, with their translation, rigid rotation, symmetry number and spin. Estimated vibrations come from a rule of ours, which turns a gas's rigid motions into soft vibrations and is fitted to calculated ones, so their prefactors are only typical ones. On 919 calculated states, most of them outside that fit, it misses the free energy's thermal part by 12% on average (about 13-fold in a rate at 280 °C), and by far more with bulky ligands, so it's shifted to match a like calculated state where there is one. For a bulky precursor that is bonded or reacting on an insulator's layer, that shift instead comes from fits of ours to how tightly its structure is held, made on about 4,000 calculated states. With each face left out in turn, they miss those states' thermal part by 5% on average (about threefold in a rate at 250 °C). They're less sure in the most crowded states, and at a top that is no saddle. On a conductor's layer the same fits are used, and are less sure, since they were made on insulators. They're corrected there by half of their mean miss on the clean face, for that precursor or else for others. Every site is taken to cover 0.2 nm², to match the calculated one, to ignore its neighbours and to trap each molecule that strikes it while it's empty. Desorption follows from that by detailed balance. “At once” marks a constant over kT/h, about 10¹³ s⁻¹, where this theory fails and no spread is given. A reaction's rate is how fast an unreacted site is converted for good, if that were its only reaction. A product can fall back until its by-product leaves, or until a further step uses it up, which is assumed to take a second. Only the time that a site spends unreacted is counted, so a rate can exceed that step's. The rate includes the wait for a molecule, so it can't exceed the collisions, and methods that all reach that limit may still differ on the barrier. Tunnelling, other conformers and a weakly bound molecule's free gliding are left out, so the spread isn't the whole error. These are single steps on an ideal face, and not rates of growth. An unbonded top on the way in has a loose molecule's estimate, plus 0.14 eV at 500 K, which is the mean excess of six such tops' own vibrations on oxides."}, "known_errors": ["This method's transition states missed our check against measurements: r²SCAN+rVV10 put 18 of 19, mostly of small molecules on silicon and metals, lower against the gas than experiments do, and was off by 0.38 eV on average (76% of their mean size, or 3.7 decades in a rate at 250 °C), and rev-vdW-DF2 by 0.30 eV (59%). A second check judged r²SCAN+rVV10's mean errors by pass marks that we fixed beforehand. Its measurements are mostly of small molecules, and its desorptions mostly of weakly bound ones, near 200 K. The 55 free-energy barriers to desorption from metals were 22% off, mostly too high, which passes, but is no better than guessing one value for all (rev-vdW-DF2 was 30% off, mostly too low, and misses). Without Au and Ag r²SCAN+rVV10's error is 32%, which would miss. The 31 on bare oxides and graphite were 18% off, which passes (rev-vdW-DF2 was 29% off, and misses). The 20 prefactors of desorption were 1.5 decades off, mostly too high, which only just passes, but is no better than guessing one value for all. The 16 free-energy barriers to a first reaction on metals were 26% off, mostly too low, which misses (rev-vdW-DF2 was 26% off, mostly too low, and misses). The 14 free-energy barriers to a layer's decomposition on metals were 51% off, mostly too high, which misses, and is no better than guessing one value for all (rev-vdW-DF2 was 50% off, and misses). The worst was four times too high, in a perfect layer that left its fragments no free site, and 3 more layers gave no value. The 10 chances that a precursor reacts at a collision were 4.2 decades off, too high in 8, which misses, and is no better than guessing one value for all (rev-vdW-DF2 was 4.0 decades off, too high in 8, and misses). About half of those references are our estimates from the dose that saturates a face, whereas the calculation is for its best site. The 12 chances that H₂ or CH₄ reacts at a collision with a metal were 1.6 decades off, too high in 12, which passes (rev-vdW-DF2 was 1.0 decades off, too high in 10, and passes). The 43 full layers' densities were 27% off, which misses. On metals the outcome was right for 42 of 43 molecules that react on heating, and 18 of 27 that leave whole, which misses. Another 5 of its slowest cases hadn't ended. No rate was checked for a precursor of Mo, Ru or Hf, on a native oxide, or for any precursor on a layer.", "The layer is one packing in a small periodic cell, on an ideal slab, and a missing molecule repeats in every cell. A real layer has a range of gaps, and boundaries and dirt, and can spread aside to make room. A co-reactant can also change it, as by hydrolysing a silane's remaining ligands. So these numbers don't say whether a real film grows. No barrier in a layer has been checked against a measurement.", "Forty cases on layers were searched again, from another seed and with twice the effort. In r²SCAN+rVV10, 76 bound states moved by 0.06 eV on average (5% of the binding), and three were lower by 0.2 to 0.9 eV. 126 reactions' tops moved by 0.15 eV (13% of their mean distance from the gas's level): 12 were lower by 0.2 to 1.3 eV, and 14 higher by 0.2 to 1.0. So the fastest rate at 250 °C moved over a hundredfold on 17 of 75 faces. Both searches share their potentials and their rules for sites, and can miss the same path.", "Outside the rates, energies are electronic ones, extrapolated to no smearing, with no zero-point, thermal or entropy terms and no spin–orbit coupling. They hold for this slab and coverage, and the slab's size wasn't varied for this case.", "These are calculated steps on ideal slabs, and no forecast of whether or where a film grows, even where the methods agree. A rule that we built on such steps called 22 of 50 published cases of selective deposition rightly (44%), where always saying “no selectivity” gets 25."], "on_the_full_layer": {"the_layer_alone": {"room_above_the_roomiest_site_Å": 2.8, "work_function_eV": 3.19, "dipole_e_Å": 1.44}, "binding": {"value": {"quantity": "adsorption energy of the whole precursor, which is negative where it binds", "eV": {"r²SCAN+rVV10": -0.63, "optB88-vdW": -0.77, "rev-vdW-DF2": -0.52}, "agreement": "The slab's 3 methods with dispersion agree on the sign, and span 0.25 eV, or 40% of r²SCAN+rVV10's value."}, "held_by": "no bond or hydrogen bond, going by distances", "shortest_distances_Å": {"its H to an inhibitor's H": 2.19}, "height_of_its_Ru_above_the_undisturbed_layer's_highest_heavy_atom_Å": 2.4, "bader_charge_of_the_bound_molecule_e": -0.02}, "reactions": [{"sort": "scission of its Ru–CO bond", "equation": "Ru(dmbd)(CO)₃ → Ru(dmbd)(CO)₂* + CO*"}, {"sort": "scission of its Ru–dmbd bond", "equation": "Ru(dmbd)(CO)₃ → Ru(CO)₃* + dmbd*", "outcome": "Its products didn't keep their bonds as DFT relaxed them."}], "not_searched": ["No attack on the inhibitor was searched, since none of the usual sorts suits it and this precursor."], "rates": {"celsius": [150, 250, 350], "gas_pressure_Pa": 10, "log10_collisions_with_a_site_per_second": [4.2, 4.1, 4.1], "the_whole_molecule": {"vibrations": "estimated", "entropy_of_adsorption_J_per_mol_K_at_250_C_and_1_bar": -201, "desorption": {"log10_rate_constant_per_second": {"r²SCAN+rVV10": [12.2, "at once", "at once"], "rev-vdW-DF2": ["at once", "at once", "at once"], "optB88-vdW": [10.6, 12.1, "at once"]}}, "log10_share_of_sites_taken_if_it_did_not_react": {"r²SCAN+rVV10": [-8.0, -9.3, -10.1], "rev-vdW-DF2": [-9.4, -10.4, -11.0], "optB88-vdW": [-6.4, -8.0, -9.0], "spread": [3.0, 2.4, 2.0]}}, "reactions": [{"equation": "Ru(dmbd)(CO)₃ → Ru(dmbd)(CO)₂* + CO*"}]}}, "on_the_layer_with_one_molecule_missing": {"the_layer_alone": {"room_above_the_roomiest_site_Å": 3.1, "work_function_eV": 3.39, "dipole_e_Å": 1.29}, "binding": {"value": {"quantity": "adsorption energy of the whole precursor, which is negative where it binds", "eV": {"r²SCAN+rVV10": -0.88, "optB88-vdW": -1.02, "rev-vdW-DF2": -0.73}, "agreement": "The slab's 3 methods with dispersion agree on the sign, and span 0.29 eV, or 33% of r²SCAN+rVV10's value."}, "held_by": "no bond or hydrogen bond, going by distances", "shortest_distances_Å": {"its H to the face's Cu": 2.69}, "height_of_its_Ru_above_the_undisturbed_layer's_highest_heavy_atom_Å": 1.5, "bader_charge_of_the_bound_molecule_e": -0.05}, "reactions": [{"sort": "scission of its Ru–CO bond", "equation": "Ru(dmbd)(CO)₃ → Ru(dmbd)(CO)₂* + CO*"}, {"sort": "scission of its Ru–dmbd bond", "equation": "Ru(dmbd)(CO)₃ → Ru(CO)₃* + dmbd*"}], "not_searched": ["No attack on the inhibitor was searched, since none of the usual sorts suits it and this precursor."], "rates": {"celsius": [150, 250, 350], "gas_pressure_Pa": 10, "log10_collisions_with_a_site_per_second": [4.2, 4.1, 4.1], "the_whole_molecule": {"vibrations": "estimated", "entropy_of_adsorption_J_per_mol_K_at_250_C_and_1_bar": -201, "desorption": {"log10_prefactor_per_second_at_250_C": 18.4, "arrhenius_activation_energy_eV_at_250_C": {"r²SCAN+rVV10": 0.77, "rev-vdW-DF2": 0.62, "optB88-vdW": 0.91}, "log10_rate_constant_per_second": {"r²SCAN+rVV10": [9.3, 11.0, 12.2], "rev-vdW-DF2": [11.1, 12.5, "at once"], "optB88-vdW": [7.6, 9.7, 11.1], "spread": [3.5, 2.8, null]}}, "log10_share_of_sites_taken_if_it_did_not_react": {"r²SCAN+rVV10": [-5.1, -6.9, -8.1], "rev-vdW-DF2": [-6.9, -8.3, -9.3], "optB88-vdW": [-3.4, -5.5, -7.0], "spread": [3.5, 2.8, 2.3]}}, "reactions": [{"equation": "Ru(dmbd)(CO)₃ → Ru(dmbd)(CO)₂* + CO*"}, {"equation": "Ru(dmbd)(CO)₃ → Ru(CO)₃* + dmbd*"}]}}, "run_times": ["annealing of the layer with the learned potential PET-MAD and D3(BJ), 2 runs (153 to 168 atoms): 772 to 886 s each on 16 vCPUs (AMD EPYC).", "search for the precursor's poses on the layer with the learned potential PET-MAD and D3(BJ), 2 runs (176 to 191 atoms): 1,077 to 1,420 s each on 16 vCPUs (AMD EPYC).", "search for the precursor's reaction in the layer with the learned potential PET-MAD and D3(BJ), 4 runs (176 to 191 atoms): 3,173 to 5,295 s each on 16 vCPUs (AMD EPYC).", "r²SCAN+rVV10 relaxation of a molecule in the DFT code, with the learned potential PET-MAD choosing the steps (23 atoms): 43 s on 16 vCPUs (AMD EPYC).", "r²SCAN+rVV10 single point of a molecule in the DFT code, with a search for lower electronic states (23 atoms): 45 s on 16 vCPUs (AMD EPYC).", "r²SCAN+rVV10 relaxation, with the learned potential PET-MAD choosing the steps, 15 runs (153 to 191 atoms): 67 to 1,989 s each on 16 vCPUs (AMD EPYC, Intel Xeon).", "anneals by molecular dynamics, and relaxations with a learned potential, and not DFT, 8 runs (176 to 191 atoms): 186 to 327 s each on one shared H100.", "r²SCAN+rVV10 single point, with a search for lower electronic states, 11 runs (153 to 191 atoms): 1,216 to 6,865 s each on 16 vCPUs (AMD EPYC, Intel Xeon).", "r²SCAN+rVV10 search for a saddle in the DFT code, with the learned potential PET-MAD choosing the steps, 5 runs (176 to 191 atoms): 686 to 6,362 s each on 16 vCPUs (AMD EPYC, Intel Xeon).", "rev-vdW-DF2 single point, with a search for lower electronic states, 8 runs (153 to 191 atoms): 554 to 3,211 s each on 16 vCPUs (AMD EPYC, Intel Xeon).", "optB88-vdW single point, with a search for lower electronic states, 7 runs (153 to 191 atoms): 557 to 3,032 s each on 16 vCPUs (AMD EPYC, Intel Xeon).", "rev-vdW-DF2 single point of a molecule in the DFT code, with a search for lower electronic states (23 atoms): 19 s on 16 vCPUs (AMD EPYC).", "optB88-vdW single point of a molecule in the DFT code, with a search for lower electronic states (23 atoms): 19 s on 16 vCPUs (AMD EPYC).", "a run of the DFT code that needed more memory, 7 runs (176 to 191 atoms): 845 to 3,139 s each on 16 vCPUs (AMD EPYC, Intel Xeon).", "rev-vdW-DF2 single point, with a search for lower electronic states, 3 runs (176 to 191 atoms): 473 to 1,286 s each on 32 vCPUs (AMD EPYC, Intel Xeon).", "optB88-vdW single point, with a search for lower electronic states, 4 runs (176 to 191 atoms): 451 to 1,333 s each on 32 vCPUs (AMD EPYC, Intel Xeon).", "r²SCAN+rVV10 held relaxation, with the learned potential PET-MAD choosing the steps (176 atoms): 640 s on 16 vCPUs (AMD EPYC)."]}